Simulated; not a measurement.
{"formula": "HfTi2N3", "space_group": "Immm", "property": "phonon-limited electrical resistivity", "method": {"name": "Harmonic phonons and their coupling to the electrons by linear response in PBEsol, with spin–orbit coupling, and then the Boltzmann equation, whose result our own script scales to the converged plasma energy", "program": "dft", "known_error": "In our tests on 16 heavy metals it gave 0.6 to 1.3 times the measured resistivities, and typically 0.85 times."}, "notes": ["Hf and Ti are ordered here on sites with like surroundings, over which a real sample may mix them at random. The resistivity is the ordered model's. Scattering by disorder is left out, and can far outweigh the phonons', so the disordered alloy's may be many times higher.", "The mesh of phonons stands for a supercell 11 Å wide. The electrons' smearing of 0.4 eV, with which the phonons were calculated, can hide a weak charge-density wave. For the sums over the Fermi surface, the phonons and their coupling were interpolated onto a much denser mesh.", "The resistivity that is given without an axis is the inverse of the conductivity's mean over directions, the mean free path is a mean too, and the plasma energy a root mean square.", "In our tests on 19 superconductors, which were without spin–orbit coupling, λ in PBEsol missed the value inferred from experiment by a factor of 1.4 on average.", "It's in PBEsol since we don't run r²SCAN's linear response with spin–orbit coupling."], "caution": "Some of these results are doubtful; see the notes after them.", "values": {"resistivity_300K_microohm_cm": 18, "resistivity_by_axis_300K_microohm_cm": {"a": 18, "b": 17, "c": 20}, "resistivity_rise_300K_percent_per_K": 0.42, "resistivity_77K_microohm_cm": 1.7, "resistivity_of_8nm_wire_along_best_of_three_axes_300K_microohm_cm": 22, "current_weighted_mean_free_path_300K_nm": 4.1, "drude_lifetime_300K_fs": 5.3, "electronic_thermal_conductivity_by_wiedemann_franz_300K_W_per_m_K": 40, "plasma_energy_eV": 7.1, "plasma_energy_by_axis_eV": {"a": 7.0, "b": 7.8, "c": 6.4}, "root_mean_square_fermi_speed_1e6_m_per_s": 0.72, "states_of_both_spins_at_fermi_level_per_eV_per_atom": 0.38, "electron_phonon_coupling_lambda": 0.67, "transport_electron_phonon_coupling": 0.91, "phonon_energy_below_which_half_of_the_transport_coupling_lies_meV": 26, "phonon_energy_below_which_half_of_the_resistivity_at_77K_lies_meV": 22}, "structure": {"cell": {"a": 3.077, "b": 4.347, "c": 9.227}, "sites": [["Hf", "2a", 0, 0, 0], ["Ti", "4i", 0, 0, 0.3289], ["N", "2d", 0.5, 0, 0.5], ["N", "4j", 0.5, 0, 0.1704]], "relaxed_in": "r²SCAN", "starting_structure": "a calculated one from the Alexandria database"}, "ground_state": {"method": "r²SCAN", "program": "dft", "energy_above_hull_meV_per_atom": 32, "magnetic_order": "none"}, "notes_on_the_results": {"notes": ["The values aren't for the structure given, but for the one to which it relaxes again in PBEsol without spin–orbit coupling, where its volume is 2.0% smaller.", "In μΩ cm, the resistivity is 1207 times the transport coupling, λ_tr, over the square of the plasma energy in eV, times 0.86 for how fully 300 K excites the phonons, and times 0.97 for the rest: the current favours the states that scatter least, and the bands change within kT of the Fermi level. The rise with temperature and the value at 77 K are by Ziman's formula, which at 77 K lay 10 to 80% above the full Boltzmann equation in our tests.", "The wire is a square one along b, the best of three directions at right angles, whose walls scatter every electron diffusely. Wires in other directions may differ: in our two tests on cubic metals, they gave up to 7% more in NiAl, and about twice as much in ReO₃.", "The mean free path isn't scaled to the converged plasma energy, and its convergence with the mesh for the Fermi surface wasn't checked. With an eighth of the points on the mesh for the Fermi surface, the resistivity comes out 2% lower, and the wire's differs by 1%. The full mesh's density of states is within 3% of the converged one. The phonons' own mesh wasn't refined. At q = (0, 0.5, 0.5) and q = (0.5, 0, 0.5) in the reciprocal axes of the cell that is given, where a distortion would double the primitive cell, the phonons are merely interpolated, so an instability there could be missed."]}, "run_times": {"this_property": ["PBEsol single point, 2 runs (6 atoms): 5 s (1,536 k-points) and 7 s (144 k-points) on 4 vCPUs.", "PBEsol relaxation (6 atoms, 576 k-points, 6 steps): 12 s on 4 vCPUs (Intel Xeon 6975P-C).", "PBEsol+SOC DFPT electron–phonon coupling with its ground state, Boltzmann resistivity and Eliashberg equations (6 atoms, 864 k-points, 32-point q-mesh, 16,384-point fine k- and q-mesh): 4.8 h on 60 vCPUs (Intel Xeon).", "Together these used 287 vCPU-hours."]}}